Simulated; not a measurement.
{"formula": "ScNi15Ge4", "space_group": "P4/mmm", "property": "relaxed structure and formation energy", "method": {"name": "r²SCAN", "program": "dft", "known_error": "On magnetic metals in our tests, it missed measured formation enthalpies by 0.08 eV per atom and volumes by 2% on average. Its competing phases and elements may have used any of our builds. Put on one zero, their energies agreed within 0.13 meV per atom in nine of ten, but about one magnetic run in fifty ended in another state."}, "notes": ["A learned potential took the relaxation's first steps, and DFT finished it. No distortion of lower symmetry was looked for, except any that an order of spins or orbitals brings, so the crystal may be unstable against one.", "The hull is built from a list of measured and predicted phases of these elements, in the same method. Most of those were relaxed by a learned potential and then loosely by DFT, which in a few left the potential's cell as it was.", "In our tests the cohesive energies of 22 transition metals missed by 0.4 eV per atom on average, and a compound carries its elements' errors in proportion.", "The states at the Fermi level are averaged over about 0.1 eV.", "A label such as Ni1 counts that element's sites, in the structure's order.", "The formation energy is relative to hcp Sc (ferromagnetic in r²SCAN, unlike the real metal; the moments lower that metal by about 40 meV per Sc atom), ferromagnetic fcc Ni and diamond Ge.", "Our list of phases has no other structure of this formula, so none was compared."], "caution": "Some of these results are doubtful; see the notes after them.", "structure": {"cell": {"a": 3.568, "c": 17.73}, "sites": [["Sc", "1a", 0, 0, 0], ["Ni", "1c", 0.5, 0.5, 0], ["Ni", "2e", 0, 0.5, 0.5], ["Ni", "2h", 0.5, 0.5, 0.2056], ["Ni", "2h", 0.5, 0.5, 0.4014], ["Ni", "4i", 0, 0.5, 0.1077], ["Ni", "4i", 0, 0.5, 0.3028], ["Ge", "2g", 0, 0, 0.2039], ["Ge", "2g", 0, 0, 0.4013]], "relaxed_in": "r²SCAN", "before_relaxation": {"source": "a calculated one from the Alexandria database", "space_group": "P4/mmm", "cell": {"a": 3.613, "c": 17.925}, "sites": [["Sc", "1a", 0, 0, 0], ["Ni", "1c", 0.5, 0.5, 0], ["Ni", "2e", 0, 0.5, 0.5], ["Ni", "2h", 0.5, 0.5, 0.2054], ["Ni", "2h", 0.5, 0.5, 0.4013], ["Ni", "4i", 0, 0.5, 0.1074], ["Ni", "4i", 0, 0.5, 0.3027], ["Ge", "2g", 0, 0, 0.2035], ["Ge", "2g", 0, 0, 0.4013]]}}, "values": {"formation_energy_eV_per_atom": -0.263, "energy_above_hull_meV_per_atom": 20, "cohesive_energy_eV_per_atom": 4.73, "band_gap_eV": 0.0, "states_at_fermi_level_per_eV_per_atom": 0.6, "unenhanced_sommerfeld_coefficient_mJ_per_K2_per_mol_of_atoms": 1.41, "density_g_per_cm3": 8.94, "volume_Å3_per_atom": 11.29, "magnetic_order": "ferromagnetic", "kind_of_order_is_decided_in_this_method": false, "net_moment_μB_per_formula_unit": 1.28, "dimensions_of_bonding": 3, "is_polar": false, "nearest_neighbours_Å": {"Ni–Ge": 2.47, "Ni–Ni": 2.48, "Sc–Ni": 2.52}, "neighbours": {"Sc": "12 Ni (4 at 2.52 and 8 at 2.61 Å) [cuboctahedron]", "Ni1": "4 Sc at 2.52 Å and 8 Ni at 2.61 Å [cuboctahedron]", "Ni2, Ni4 and Ni6": "8 Ni at 2.48 to 2.52 Å and 4 Ge at 2.50 to 2.52 Å [cuboctahedron]", "Ni3": "8 Ni (4 at 2.48 and 4 at 2.49 Å) and 4 Ge at 2.52 Å [cuboctahedron]", "Ni5": "2 Ge at 2.47 Å, 8 Ni (2 at 2.49, 4 at 2.52 and 2 at 2.61 Å) and 2 Sc at 2.61 Å [cuboctahedron]", "Ge1 and Ge2": "12 Ni at 2.47 to 2.52 Å [cuboctahedron]"}, "shortest_distances_of_other_pairs_Å": {"Ge–Ge": 3.5, "Sc–Sc": 3.57, "Sc–Ge": 3.61}, "lowest_mixture_of_other_formulas": [{"formula": "Ni3Ge", "space_group": "Pm-3m", "share_of_atoms": 0.567, "formation_energy_eV_per_atom": -0.244, "structure_is_from": "the Materials Project"}, {"formula": "Sc6Ni16Ge7", "space_group": "Fm-3m", "share_of_atoms": 0.242, "formation_energy_eV_per_atom": -0.6, "structure_is_from": "the Materials Project"}, {"formula": "Ni", "share_of_atoms": 0.192}], "energy_above_that_mixture_meV_per_atom": 20}, "notes_on_the_results": {"notes": ["The relaxed crystal is itself among the listed phases, one from Alexandria.", "The magnetic order is undecided, since the lowest states are too close to rank with confidence. DFT often gives a metal weak moments that the real one lacks, so this one's may not be real."]}, "run_times": {"relaxation_and_ground_state": ["The learned potential PET-OMat, first guess at the structure, which DFT may not use (20 atoms): 6 s on 4 vCPUs (AMD EPYC).", "r²SCAN single point, 6 runs (20 atoms): from 24 s (144 k-points, light settings) to 2.6 min (144 k-points, spin-polarised, light settings) on 4 vCPUs (Intel Xeon), summing to 7.8 min.", "r²SCAN single point, 14 runs (spin-polarised): from 27 s (20 atoms, 196 k-points, light settings) to 3.6 min (40 atoms, 484 k-points) on 16 vCPUs (Intel Xeon), summing to 19 min.", "r²SCAN relaxation (20 atoms, 256 k-points, spin-polarised, 5 steps): 62 s on 16 vCPUs (Intel Xeon).", "r²SCAN single point with band energies (20 atoms, 968 k-points, bands at 124 k-points, spin-polarised): 2.2 min on 16 vCPUs (Intel Xeon).", "Together these used 6.4 vCPU-hours."]}}